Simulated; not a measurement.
{"formula": "AlNSeBr3", "space_group": "P2_1/c", "property": "spin–orbit splittings at the band edges", "method": {"name": "r²SCAN with spin–orbit coupling", "program": "dft", "known_error": "In our tests on 11 semiconductors with no atom heavier than tellurium, r²SCAN's split-off energies were typically 5% under the measured ones (in Carrier and Wei, arXiv:cond-mat/0403409), while its gaps are usually too narrow, and its spin splittings have had only one test against measurement (Sakano et al., arXiv:1205.3005)."}, "notes": ["The bands, and so the gap, were made self-consistent with spin–orbit coupling, with no atom moved.", "The crystal has an inversion, which with time reversal keeps every level twofold, so no band's spins are split.", "Coordinates of k are in the reciprocal axes of the conventional cell.", "The remaining notes are on the crystal's structure and ground state.", "In a crystal of molecules, the gap in r²SCAN+rVV10 was typically 35 to 45% narrower than by G₀W₀ in our tests."], "values": {"r²SCAN_gap_without_the_coupling_eV": 2.03, "r²SCAN_gap_with_the_coupling_eV": 1.97, "valence_top_at": "near k = (0, 0, 0.17)", "conduction_bottom_at": "zone-boundary point k = (0.5, 0.5, −0.5)", "valence_spin_splitting_meV": 0, "valence_spin_splitting_coefficient_α_eV_Å": 0, "conduction_spin_splitting_meV": 0, "conduction_spin_splitting_coefficient_α_eV_Å": 0}, "structure": {"cell": {"a": 7.612, "b": 9.82, "c": 9.891, "beta": 116.22}, "sites": [["Al", "4e", 0.2297, 0.1291, 0.3437], ["N", "4e", 0.1051, 0.0466, 0.4519], ["Se", "4e", 0.1591, 0.5351, 0.13], ["Br", "4e", 0.0568, 0.6718, 0.3716], ["Br", "4e", 0.384, 0.1751, 0.9547], ["Br", "4e", 0.4075, 0.5332, 0.7894]], "relaxed_in": "r²SCAN+rVV10", "starting_structure": "a calculated one from the Materials Project"}, "ground_state": {"method": "r²SCAN+rVV10", "program": "dft", "energy_above_hull_meV_per_atom": 184, "magnetic_order": "none"}, "notes_on_the_results": {"notes": ["Without the coupling, neither edge is a threefold level that lies clear of the other bands, so no split-off energy is given."]}, "run_times": {"this_property": ["r²SCAN single point (24 atoms, 20 k-points): 15 s on 4 vCPUs (Intel Xeon).", "r²SCAN single point (24 atoms, 72 k-points): 8 s on 16 vCPUs (AMD EPYC).", "r²SCAN single point with band energies, 3 runs (24 atoms, 20 k-points): from 6 s (bands at 15 k-points) to 26 s (bands at 41 k-points) on 16 vCPUs, summing to 44 s.", "r²SCAN+SOC single point with band energies (24 atoms, 20 k-points, with a search for the band edges over many further k-points): 44 s on 16 vCPUs (Intel Xeon).", "Together these used 27 vCPU-minutes."]}}